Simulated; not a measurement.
{"formula": "Er11In6Si4", "space_group": "I4/mmm", "property": "orbital make-up of the electronic states", "method": {"name": "r²SCAN, with Löwdin's projections of the states", "program": "our DFT code", "known_error": "In our tests on 61 crystals, our DFT code and VASP agreed within 0.05 eV on a centre and 1 point on a share nine times in ten, but another choice of orbitals often changes a share by 10 to 60% of itself, and typically moves a centre by 0.1 eV, or by 0.3 for an early metal's d and 0.7 for a metal's p."}, "notes": ["Our DFT code projects the states on free atoms' orbitals, made orthogonal by Löwdin's method, and our own script averages over energy, so counts and shares are approximate.", "A shell's centre is the mean energy of the middle 80% of its filled states, over all its element's atoms, and its marks are the means around their 10% and 90% points. Its count includes its share of the bonds, so a formally empty shell has one too.", "Energies are from the Fermi level, and states are counted down to −17 eV. A shell may have gaps between its marks, so its centre is a mean and needn't be a level. Weight in a distant band can pull a mark far out, and the centre too.", "Densities of states are of both spins, and are converged to about 5%, except beside narrow peaks and in dips. Those at the Fermi level are averaged over about 0.1 eV, so beside a steep edge they take in its tail.", "The rest of the states lies in shells that aren't named, such as most elements' outer s, or in no orbital, as between the atoms. Most metals' empty p shells aren't projected on, so their neighbours' counts and shares take in part of that weight.", "The d shell of Er is wide enough to take in part of the neighbours' states, so its weight in the filled states and at the Fermi level can be too high.", "These states are calculated without spin–orbit coupling, which would split In 5p.", "The remaining notes are on the crystal's structure and ground state.", "Er is calculated as trivalent, with its 4f electrons held in the core, so their moment and levels are left out. Its PAW file is pslibrary's, regenerated with an added f projector that was set by agreement with VASP."], "values": {"filled_shells": {"Er 5d": {"electrons_per_atom": 2.0, "centre_eV": -1.92, "lower_mark_eV": -6.1, "upper_mark_eV": -0.3}, "In 5s": {"electrons_per_atom": 1.1, "centre_eV": -5.63, "lower_mark_eV": -7.8, "upper_mark_eV": -2.2}, "In 5p": {"electrons_per_atom": 2.4, "centre_eV": -2.08, "lower_mark_eV": -5.9, "upper_mark_eV": -0.4}, "Si 3p": {"electrons_per_atom": 3.2, "centre_eV": -2.05, "lower_mark_eV": -3.6, "upper_mark_eV": -0.8}}, "states_at_the_fermi_level_per_eV_per_atom": 0.44, "mean_states_per_eV_per_atom_in_ranges_from_the_fermi_level": {"−1.5 to 0 eV": 0.73, "−0.3 to 0 eV": 0.57, "0 to 0.3 eV": 0.42, "0 to 1.5 eV": 0.54}, "shares_at_the_fermi_level_percent": {"Er 5d": 61, "In 5p": 27, "Si 3p": 6, "In 5s": 2, "the rest": 4}, "states_at_the_fermi_level_per_eV_per_atom_of_its_element": {"Er 5d": 0.51, "In 5s": 0.024, "In 5p": 0.42, "Si 3p": 0.13}}, "structure": {"cell": {"a": 11.325, "c": 16.016}, "sites": [["Er", "4e", 0, 0, 0.3302], ["Er", "8h", 0.1671, 0.1671, 0], ["Er", "16n", 0, 0.2505, 0.1863], ["Er", "16n", 0, 0.3472, 0.399], ["In", "8h", 0.3713, 0.3713, 0], ["In", "16m", 0.2062, 0.2062, 0.3296], ["Si", "4d", 0, 0.5, 0.25], ["Si", "4e", 0, 0, 0.1217], ["Si", "8i", 0.3468, 0, 0]], "relaxed_in": "r²SCAN", "starting_structure": "a calculated one from the Materials Project"}, "ground_state": {"method": "r²SCAN", "program": "our DFT code", "energy_above_hull_meV_per_atom": 0, "magnetic_order_without_4f_moments": "none"}, "notes_on_the_results": {"notes": ["Within 1.5 eV of the Fermi level the density of states, per eV and atom and averaged over about 0.1 eV, is highest (1.01) at −1.00 eV. It stays above half of that from −2.43 to −0.03 eV, which reaches beyond those 1.5 eV. Within 1.5 eV of the Fermi level it is lowest (0.40) at +0.10 eV."]}, "run_times": {"this_property": ["Our DFT code, r²SCAN single point with density of states (42 atoms, 5×5×5 k-mesh, 8×8×8 k-mesh for the density of states): 6.9 min on 16 vCPUs (Intel Xeon)."]}}